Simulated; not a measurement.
{"formula": "NdCdGa", "space_group": "P-62m", "property": "Seebeck coefficient against doping and temperature", "of": {"carriers": "electrons"}, "method": {"name": "Boltzmann equation at a constant relaxation time, on HSE06's bands without spin–orbit coupling, as our own script fitted them to its levels and r²SCAN's", "program": "Our DFT code and BoltzTraP2 26.3.1", "known_error": "In our tests on five undoped semimetals at 300 K, it had the wrong sign in two, and missed the measured coefficients by 8 to 79 μV/K, while it gave another, Fe₂VAl, a false gap of about 1 eV. In later tests with our DFT code on ScAs and WSi₂, whose bands overlap by over 1 eV, it had the right signs, and missed their small coefficients by up to 7 μV/K. Our only test on a doped crystal whose bands overlap by over 0.1 eV in r²SCAN was Cu₃SbSe₄, which is really a semiconductor, and there it missed measured coefficients by up to 370 μV/K. Those tests were with spin–orbit coupling."}, "notes": ["BoltzTraP2 interpolated the bands from 605 k-points that symmetry leaves distinct, and misses further points near the edges by about 1 meV.", "Each mass is that of one parabolic band with as many electrons and the same conductivity or Seebeck coefficient. Those are of the electrons alone, and count the undoped crystal's own among them.", "The values without an axis are for grains of all orientations side by side.", "While one sign of carrier conducts, the coefficient depends on how the relaxation time changes with energy, and not on its length. The second set of values has scattering in proportion to the density of states, which in doped crystals missed measurements by more, nearly always falling short, and sometimes had the wrong sign. Among undoped semimetals it had the measured sign in CoSi, NbP, NbAs, TaAs and ScAs, but on r²SCAN's bands not in Fe₂VAl.", "Doping only moves the Fermi level in the static crystal's bands, which is crude at 10²¹ per cm³. Phonon drag and polarons are left out, and whether the crystal can be so doped or so heated isn't calculated.", "The remaining notes are on the crystal's structure and ground state.", "Nd is calculated as trivalent, with its 4f electrons held in the core, so their moment and levels are left out. Its PAW file is pslibrary's, regenerated with an added f projector that was set by agreement with VASP."], "caution": "Some of these results are doubtful; see the notes after them.", "structure": {"cell": {"a": 7.398, "c": 4.486}, "sites": [["Nd", "3f", 0.4208, 0, 0], ["Cd", "3g", 0.7528, 0, 0.5], ["Ga", "1a", 0, 0, 0], ["Ga", "2d", "1/3", "2/3", 0.5]], "relaxed_in": "r²SCAN", "starting_structure": "a calculated one from the Materials Project"}, "values": {"net_doping_per_cm3": [1e+18, 1e+19, 1e+20, 1e+21], "seebeck_coefficient_microvolt_per_K": {"300 K": [-13, -13, -12, -14], "600 K": [-23, -23, -24, -29], "900 K": [-25, -25, -28, -41]}, "seebeck_coefficient_with_scattering_by_density_of_states_microvolt_per_K": {"300 K": [1, 1, 2, 21], "600 K": [-2, -1, 1, 22], "900 K": [-4, -4, -1, 19]}, "seebeck_coefficient_by_axis_microvolt_per_K": {"a": {"300 K": [-5, -5, -4, -33], "600 K": [-17, -17, -21, -60], "900 K": [-29, -30, -36, -74]}, "c": {"300 K": [-17, -17, -16, -3], "600 K": [-26, -26, -25, -11], "900 K": [-22, -22, -23, -20]}}, "conductivity_over_relaxation_time_1e18_per_ohm_m_s": {"300 K": [53, 53, 55, 70], "600 K": [53, 53, 54, 70], "900 K": [55, 55, 56, 70]}, "conductivity_over_relaxation_time_by_axis_1e18_per_ohm_m_s": {"a": {"300 K": [26, 26, 27, 37], "600 K": [27, 27, 27, 39], "900 K": [29, 29, 30, 41]}, "c": {"300 K": [110, 110, 110, 140], "600 K": [100, 100, 110, 130], "900 K": [110, 110, 110, 130]}}, "undoped_seebeck_coefficient_microvolt_per_K": {"300 K": -13, "600 K": -23, "900 K": -25}, "undoped_seebeck_coefficient_with_scattering_by_density_of_states_microvolt_per_K": {"300 K": 1, "600 K": -2, "900 K": -4}, "undoped_seebeck_coefficient_by_axis_microvolt_per_K": {"a": {"300 K": -5, "600 K": -17, "900 K": -29}, "c": {"300 K": -17, "600 K": -26, "900 K": -22}}, "undoped_conductivity_over_relaxation_time_1e18_per_ohm_m_s": {"300 K": 53, "600 K": 53, "900 K": 55}, "undoped_conductivity_over_relaxation_time_by_axis_1e18_per_ohm_m_s": {"a": {"300 K": 26, "600 K": 27, "900 K": 29}, "c": {"300 K": 110, "600 K": 100, "900 K": 110}}, "undoped_carriers_of_each_sign_per_cm3": {"300 K": 2.7e+20, "600 K": 3.1e+20, "900 K": 3.9e+20}, "fermi_level_above_the_conduction_band_bottom_eV": {"300 K": [0.18, 0.18, 0.2, 0.36], "600 K": [0.18, 0.18, 0.2, 0.34], "900 K": [0.17, 0.17, 0.19, 0.33]}, "conductivity_mass_in_electron_masses": {"300 K": [0.24, 0.25, 0.27, 0.49], "600 K": [0.29, 0.29, 0.32, 0.52], "900 K": [0.37, 0.37, 0.39, 0.56]}, "seebeck_mass_in_electron_masses": {"300 K": [0.58, 0.58, 0.58, 0.79], "600 K": [0.67, 0.67, 0.68, 0.88], "900 K": [0.76, 0.77, 0.78, 0.94]}, "highest_power_factor_over_relaxation_time_1e10_W_per_m_K2_s": {"300 K": 1.3, "600 K": 6.0, "900 K": 12}, "doping_at_that_power_factor_per_cm3": {"300 K": 1e+21, "600 K": 1e+21, "900 K": 1e+21}, "seebeck_coefficient_at_that_power_factor_microvolt_per_K": {"300 K": -14, "600 K": -29, "900 K": -41}, "overlap_of_these_bands_eV": 0.59}, "ground_state": {"method": "r²SCAN", "program": "our DFT code", "energy_above_hull_meV_per_atom": 0, "magnetic_order_without_4f_moments": "none"}, "notes_on_the_results": {"notes": ["The bands are r²SCAN's, corrected by a fit to HSE06's own levels at 41 k-points. Near the edges the fit misses a point that is left out of it by about 6 meV, on average.", "The bands have an overlap of 0.59 eV, against an overlap of 0.48 eV in r²SCAN. A narrow gap or an overlap can change much with the method, and these results with it. The 4f electrons of Nd are held in the core. That leaves out their moments, which would scatter the carriers, and their levels, which may lie in the gap and trap them.", "Within 0.3 eV of their bottom, the conduction bands have minima at a point near k = (0.22, 0.22, 0) (6 valleys). Here k is in the reciprocal axes of the conventional cell. Valleys with a barrier of under 15 meV between them count as one.", "These bands leave out spin–orbit coupling, which our DFT code can't give with the PAW files that we made to hold 4f in the core. It would change the coefficient wherever it splits or moves a band's edge. In VASP's r²SCAN, the bands have an overlap of 0.46 eV with it, and an overlap of 0.47 eV without.", "If the real crystal has a gap, even HSE06 may leave it too narrow or closed, since the structure was relaxed without one, which can move the bonds that set it.", "The undoped crystal's own electrons and holes change the coefficient by 10 μV/K or more up to 10²⁰ per cm³ at 300 K, up to 10²¹ at 600 K and up to 10²¹ at 900 K, and the second set's often at heavier doping and lower temperature too. Those values hang on the overlap, and on giving electrons and holes the same relaxation time.", "The undoped values hang on the overlap, and the coefficient above all on the assumption that electrons and holes have the same relaxation time. At 300 K the two sets disagree even in its sign, so the bands alone don't settle it.", "The highest power factor is sought among the dopings of 10¹⁷ to 10²¹ per cm³ that give the coefficient the carriers' own sign, and leave the Fermi level within 0.5 eV of the overlap. At 300, 600 and 900 K it is still rising at one of those limits. At 300, 600 and 900 K its coefficient is under 100 μV/K in size, so the carriers' own conduction of heat would leave a poor thermoelectric."]}, "run_times": {"this_property": ["Our DFT code, r²SCAN single point with band energies, 4 runs (9 atoms, 324 k-points): from 19 s (bands at 5 k-points) to 30 s (bands at 25 k-points) on 4 vCPUs (Intel Xeon), summing to 1.7 min.", "Our DFT code, r²SCAN single point with band energies, 4 runs (9 atoms, 324 k-points): from 17 s to 31 s (both of those: bands at 124 k-points) on 16 vCPUs (Intel Xeon), summing to 91 s.", "Gaussian-process model of a hybrid's correction to the bands, 3 runs: 2 s each on 4 vCPUs (Intel Xeon), summing to 6 s.", "Our DFT code, HSE06 single point with band energies, 2 runs (9 atoms, 45 k-points, light settings): 1.8 min (bands at 18 k-points) and 2.9 min (bands at 14 k-points) on 16 vCPUs.", "BoltzTraP2, band interpolation and Boltzmann transport (9 atoms, 11 bands, 605 irreducible k-points): 24 s on 4 vCPUs (Intel Xeon).", "BoltzTraP2, band interpolation and search for valleys (9 atoms, 11 bands, 605 irreducible k-points): 16 s on 4 vCPUs (Intel Xeon).", "Together these used 1.8 vCPU-hours."]}}